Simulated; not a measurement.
{"formula": "TaCo2", "space_group": "Fd-3m", "property": "an error bar on a formation energy", "method": {"name": "BEEF-vdW's ensemble, starting from the crystal as relaxed in r²SCAN", "program": "VASP 6.6.1", "settings": {"compare": "elements"}, "run_in": "BEEF-vdW", "as_run": ["Energies in BEEF-vdW, by VASP. Each spread is one standard deviation over its ensemble of functionals, with the structures and densities held.", "The crystal was relaxed again in BEEF-vdW, from its ground state's magnetic order, and its volume fell by 0.3%."], "by_quantity": ["formation energy: BEEF-vdW, with its ensemble's spread"], "in_general": "The crystal, its elements and competing phases are relaxed in BEEF-vdW, a trained functional with an ensemble of variants (Wellendorff et al., 2012). Of our 124 nonmagnetic compounds, 65% had a measured enthalpy within one spread. BEEF-vdW's formation enthalpies were 0.18 eV per atom too shallow for insulators, 0.12 for carbides, nitrides and borides, and about right for intermetallics. The spread misses errors that all variants share, as in NiO. VASP gives the energies, their parts, forces and stresses, and ASE makes the ensemble's members from the parts. Our own scripts step the structures to their minima, take differences between phases, and work out the members' spread and shares."}, "notes": ["Energies in BEEF-vdW, by VASP. Each spread is one standard deviation over its ensemble of functionals, with the structures and densities held.", "It wasn't set against any competing phase.", "All the ensemble's functionals are GGAs, so its spread leaves out what a U or exact exchange would do to d or f electrons with moments. Our 124 test compounds had no moments."], "structure": {"origin_choice": 2, "cell": {"a": 6.754}, "sites": [["Ta", "8a", 0.125, 0.125, 0.125], ["Co", "16d", 0.5, 0.5, 0.5]], "relaxed_in": "r²SCAN", "starting_structure": "a measured one from the Crystallography Open Database"}, "values": {"formation_energy_in_BEEF-vdW_in_eV_per_atom": -0.169, "spread_of_the_formation_energy_over_BEEF-vdW's_ensemble_in_eV_per_atom": 0.06}, "notes_on_the_results": {"notes": ["The crystal was relaxed again in BEEF-vdW, from its ground state's magnetic order, and its volume fell by 0.3%.", "Formation energy: −0.169 eV per atom, with a spread of 0.060, from bcc Ta (space group Im-3m) and ferromagnetic hcp Co (space group P6_3/mmc)."], "on_the_method": {"uncertainty_of_the_calculation": {"formation energy": "0.06 eV per atom"}}}, "run_times": {"this_calculation": ["VASP, BEEF-vdW single point, 2 runs (6 atoms, spin-polarised): 33 s (4×4×4 k-mesh, light settings) and 1.9 min (9×9×9 k-mesh) on 16 vCPUs (AMD EPYC).", "The learned potential PET-OMat, finite-difference Hessian to precondition DFT's relaxation (6 atoms): 8 s on 4 vCPUs (Intel Xeon).", "VASP, BEEF-vdW relaxation (6 atoms, 7×7×7 k-mesh, spin-polarised, 3 steps): 5.5 min on 16 vCPUs (AMD EPYC).", "VASP, BEEF-vdW single point with its error ensemble, 3 runs: from 25 s (1 atom, 19×19×19 k-mesh) to 92 s (6 atoms, 9×9×9 k-mesh, spin-polarised) on 16 vCPUs (AMD EPYC), summing to 3.0 min.", "Together these used 2.9 vCPU-hours."]}}